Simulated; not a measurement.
{"formula": "Y3VO6", "space_group": "R-3", "property": "electronic permittivity and Born charges", "method": {"name": "HSE06 perturbation theory, with the ions held, on the structure from r²SCAN+U (U = 1 eV on V), in its magnetic order", "program": "dft", "known_error": "In our tests of HSE06 on 15 magnetic insulators, beside four in which it gave no value or didn't finish, the electronic permittivity was typically 6% from the measured one, and no crystal's mean error was much over 10%, except in two compounds of Eu, whose values were 20 and 51% too high."}, "notes": ["The indices and the reflectance, at normal incidence, hold well below the gap and above the vibrations, and the polarisability is by Clausius and Mossotti's relation. A single permittivity is a mean over directions, and the single index and the reflectance follow from the mean electronic permittivity. The principal indices are listed lowest first, and the birefringence is their spread.", "Tensors have x along a and y in the plane of a and b, and a Born tensor is that of the atom at its site's listed position, with a row for each direction of the field. An element's sites are numbered in the structure's order.", "The structure's stability wasn't tested in HSE06.", "The remaining notes are on the crystal's structure and ground state.", "In our tests on oxides, the gap in r²SCAN with a U missed measured ones by 0.5 eV on average, and was about as often too wide as too narrow.", "r²SCAN+U can choose the wrong magnetic order, or give one to a crystal that really has none."], "caution": "The crystal's structure or ground state is in some doubt; see the notes after the results.", "values": {"electronic_permittivity": 3.81, "refractive_index": 1.95, "principal_refractive_indices": [1.93, 1.964, 1.964], "birefringence": 0.033, "reflectance_below_the_gap": 0.104, "electronic_polarisability_Å3_per_formula_unit": 15.7, "electronic_permittivity_tensor": [[3.86, 0, 0], [0, 3.86, 0], [0, 0, 3.73]], "born_charges_e": [{"site": "Y", "mean": 3.68, "tensor": [[3.8, 0.02, 0], [0.03, 3.67, 0.03], [-0.1, -0.01, 3.56]]}, {"site": "V1", "mean": 3.27, "tensor": [[3.03, -0.02, 0], [0.02, 3.03, 0], [0, 0, 3.75]]}, {"site": "V2", "mean": 3.41, "tensor": [[3.78, 0.13, 0], [-0.13, 3.78, 0], [0, 0, 2.68]]}, {"site": "O1", "mean": -2.41, "tensor": [[-2.45, 0.19, -0.22], [0.17, -2.83, 0.41], [-0.24, 0.49, -1.95]]}, {"site": "O2", "mean": -2.38, "tensor": [[-2.04, 0.08, -0.09], [0.12, -2.43, 0.41], [0.02, 0.36, -2.69]]}]}, "structure": {"cell": {"a": 9.382, "c": 10.703}, "sites": [["Y", "18f", 0.0426, 0.2679, 0.2019], ["V", "3a", 0, 0, 0], ["V", "3b", 0, 0, 0.5], ["O", "18f", 0.0278, 0.1847, 0.8849], ["O", "18f", 0.028, 0.2038, 0.4027]], "relaxed_in": "r²SCAN+U (U = 1 eV on V)", "starting_structure": "a calculated one from the Alexandria database"}, "ground_state": {"method": "r²SCAN+U", "program": "dft", "energy_above_hull_meV_per_atom": 22, "magnetic_order": "ferromagnetic", "kind_of_order_is_decided_in_this_method": false}, "notes_on_the_results": {"notes": ["The remaining notes are on the crystal's structure and ground state.", "The magnetic order is undecided, since the lowest states are too close to rank with confidence."]}, "run_times": {"this_property": ["HSE06 single point (20 atoms, 3×3×3 k-mesh, spin-polarised): 97 s on 16 vCPUs (AMD EPYC).", "HSE06 DFPT permittivity and Born charges with their ground state (20 atoms, 3×3×3 k-mesh, spin-polarised): 6.8 min on 32 vCPUs (AMD EPYC).", "Together these used 4.1 vCPU-hours."]}}